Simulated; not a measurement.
{"formula": "RbLiSe", "space_group": "P4/nmm", "property": "infrared spectrum", "method": {"name": "r²SCAN+rVV10, from the harmonic vibrations at Γ and the Born charges, with the response to a field in r²SCAN", "program": "dft", "known_error": "In our tests of r²SCAN on 200 measured infrared and Raman lines of 41 crystals, half of the frequencies were within 1.6% and nine in ten within 7%, soft ones worst, but no intensity was compared with a measurement."}, "notes": ["By symmetry, the optical modes are 2A1g + B1g + 3Eg, seen in Raman spectra alone; and 2A2u + 2Eu, seen in infrared spectra alone.", "Only a few kinds of bond are examined in naming a mode's motion, so it may also stretch others.", "The lines are at their harmonic, transverse frequencies. Stability away from Γ wasn't calculated. Intensities are areas, averaged over directions and for a mole of the formula as it's written. A relative one has the largest as 100, and is null where symmetry forbids the line. Brackets give the direction of the field that is absorbed. Only the main shares of the kinetic energy are given.", "The remaining notes are on the crystal's structure and ground state.", "The gap in r²SCAN+rVV10 is typically 20 to 30% too narrow, by our tests."], "caution": "The crystal's structure or ground state is in some doubt; see the notes after the results.", "structure": {"origin_choice": 2, "cell": {"a": 4.577, "c": 7.442}, "sites": [["Rb", "2c", 0.25, 0.25, 0.3417], ["Li", "2a", 0.75, 0.25, 0], ["Se", "2c", 0.25, 0.25, 0.8187]], "relaxed_in": "r²SCAN+rVV10", "starting_structure": "a calculated one from the Materials Project"}, "values": {"infrared_active_lines": 4, "strongest_line_cm-1": 264, "its_intensity_km_per_mol": 388, "total_intensity_km_per_mol": 571, "highest_polar_longitudinal_frequency_cm-1": 380, "lines": [{"frequency_cm-1": 69, "symmetry": "Eg", "relative_intensity": null, "raman_active": true, "kinetic_energy": "Rb 84%, Se 16%"}, {"frequency_cm-1": 87, "symmetry": "A1g", "relative_intensity": null, "raman_active": true, "kinetic_energy": "Rb 96%"}, {"frequency_cm-1": 97, "symmetry": "A2u (∥ c)", "relative_intensity": 13, "raman_active": false, "kinetic_energy": "Se 51%, Rb 49%"}, {"frequency_cm-1": 100, "symmetry": "Eu (⊥ c)", "relative_intensity": 17, "raman_active": false, "kinetic_energy": "Rb 50%, Se 47%"}, {"frequency_cm-1": 119, "symmetry": "Eg", "relative_intensity": null, "raman_active": true, "kinetic_energy": "Se 84%, Rb 15%"}, {"frequency_cm-1": 125, "symmetry": "A1g", "relative_intensity": null, "raman_active": true, "kinetic_energy": "Se 96%"}, {"frequency_cm-1": 264, "symmetry": "Eu (⊥ c)", "relative_intensity": 100, "raman_active": false, "kinetic_energy": "Li 93%", "motion": "stretches Li–Se"}, {"frequency_cm-1": 296, "symmetry": "B1g", "relative_intensity": null, "raman_active": true, "kinetic_energy": "Li 100%", "motion": "stretches Li–Se"}, {"frequency_cm-1": 308, "symmetry": "Eg", "relative_intensity": null, "raman_active": true, "kinetic_energy": "Li 99%", "motion": "stretches Li–Se"}, {"frequency_cm-1": 363, "symmetry": "A2u (∥ c)", "relative_intensity": 18, "raman_active": false, "kinetic_energy": "Li 96%", "motion": "stretches Li–Se"}]}, "ground_state": {"method": "r²SCAN+rVV10", "program": "dft", "energy_above_hull_meV_per_atom": 0, "magnetic_order": "none"}, "notes_on_the_results": {"notes": ["The Born charges, as means over directions and each element's atoms, are 1.11 for Rb, 0.92 for Li and −2.03 for Se.", "The remaining notes are on the crystal's structure and ground state.", "Learned potentials relaxed some other structures of this formula and put them higher, and DFT didn't calculate them, so one may still be lower."]}, "run_times": {"this_property": ["r²SCAN+rVV10 finite-difference Γ-point phonons with their ground state (6 atoms, 75 k-points): 16 s on 16 vCPUs (AMD EPYC).", "r²SCAN DFPT permittivity and Born charges with their ground state (6 atoms, 75 k-points, further k-points of its own for the field's response): 15 s on 4 vCPUs (AMD EPYC).", "Together these used 5.3 vCPU-minutes."]}}